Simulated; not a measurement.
{"formula": "Zr3V3N", "space_group": "Fd-3m", "property": "electric field gradients and quadrupole couplings", "method": {"name": "r²SCAN", "program": "dft", "known_error": "In our tests on 74 crystals, none a known magnet or with a U, 83 quadrupole couplings lay typically 10% from the measured ones, but small ones can be far off, and in four salts with nearly degenerate d orbitals Fe's Mössbauer splittings were mostly 1.6 to 3 times too large."}, "notes": ["The gradients are for atoms at rest. Vzz is the tensor's principal value of largest size. A coupling is the size of eQVzz/h, for the isotope's tabulated quadrupole moment Q (Stone, IAEA, INDC(NDS)-0833, 2021). A site's number counts its element's sites in the structure's order.", "The remaining notes are on the crystal's structure and ground state.", "r²SCAN can give a metal moments that are too large, or that the real one lacks, and can choose the wrong order.", "r²SCAN's large moments on V made several metals' volumes over 5% too large in our tests."], "caution": "Some of these results are doubtful; see the notes after them.", "values": {"sites": {"Zr": {"Vzz_1e21_V_per_m2": -8.0, "asymmetry": 0.48, "isotope": "91Zr", "quadrupole_coupling_size_MHz": 34.1, "highest_NQR_line_MHz": 9.81}, "V1": {"Vzz_1e21_V_per_m2": 1.75, "asymmetry": 0.56, "isotope": "51V", "quadrupole_coupling_size_MHz": 2.2, "highest_NQR_line_MHz": 0.456}, "V2": {"Vzz_1e21_V_per_m2": -3.82, "asymmetry": 0.0, "isotope": "51V", "quadrupole_coupling_size_MHz": 4.8, "highest_NQR_line_MHz": 1.03}, "N": {"Vzz_1e21_V_per_m2": 0.41, "asymmetry": 0.59, "isotope": "14N", "quadrupole_coupling_size_MHz": 0.203, "highest_NQR_line_MHz": 0.183}}}, "structure": {"origin_choice": 2, "cell": {"a": 12.18}, "sites": [["Zr", "48f", 0.4385, 0.125, 0.125], ["V", "16c", 0, 0, 0], ["V", "32e", 0.2019, 0.2019, 0.2019], ["N", "16d", 0.5, 0.5, 0.5]], "relaxed_in": "r²SCAN", "starting_structure": "a calculated one from the Alexandria database"}, "ground_state": {"method": "r²SCAN", "program": "dft", "energy_above_hull_meV_per_atom": 16, "magnetic_order": "ferrimagnetic", "kind_of_order_is_decided_in_this_method": false}, "notes_on_the_results": {"notes": ["By Löwdin's projections, V1's d orbitals hold 3.95 electrons, and dxy + dx²−y² − (dxz + dyz)/2 − dz² is +0.03, with z along the axis of Vzz; V2's d orbitals hold 3.96 electrons, and dxy + dx²−y² − (dxz + dyz)/2 − dz² is −0.10, with z along the axis of Vzz. These counts move charge from anions to cations, so they compare only between sites with like neighbours, and to about 0.03 electron. A positive imbalance makes Vzz more positive, but uneven p orbitals, which aren't counted, often outweigh it.", "At Zr and N, a coarser mesh of k-points may change the gradient by up to a quarter, or by 0.04 × 10²¹ V/m² where it is small.", "The gradients are those of the magnetic state, whose order, uneven filling of the orbitals or slight distortion can give a site a gradient or an asymmetry that the structure's symmetry forbids. Where it makes a site's atoms differ, the largest is given. Vzz runs from +1.00 to +1.75 at V1, from −3.82 to −1.71 at V2, from −8.00 to −7.46 at Zr and from +0.31 to +0.41 at N. An NQR line leaves out the hyperfine field of that order, which would split it.", "The remaining notes are on the crystal's structure and ground state.", "In its magnetic order, a distortion strains the crystal by up to 0.6% and shifts atoms by up to 0.01 Å, which is averaged out in the structure that is given."]}, "run_times": {"this_property": ["r²SCAN single point with electric field gradients, 2 runs (28 atoms, spin-polarised): 1.8 min (5×5×5 k-mesh) and 3.1 min (6×6×6 k-mesh) on 16 vCPUs (Intel Xeon).", "r²SCAN single point (28 atoms, 6×6×6 k-mesh, spin-polarised): 5.4 min on 16 vCPUs (Intel Xeon).", "Together these used 2.7 vCPU-hours."]}}